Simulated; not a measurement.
{"formula": "BaGd2S4", "space_group": "Pnma", "property": "lattice thermal conductivity", "of": {"temperature_K": 300}, "method": {"name": "the phonons' Boltzmann equation with three-phonon, four-phonon and isotope scattering but none by spins, and wave-like tunnelling between branches, on forces from r²SCAN+rVV10", "program": "The DFT code, phono3py 4.13 and FourPhonon 1.3, with our own scripts for the force constants", "known_error": "In our test of r²SCAN near 300 K on 44 crystals that are bonded in three dimensions, it lay typically 13% above single crystals' measured values and 50% above polycrystals', and one in ten was off by a factor of 2. None of those was a metal or a magnet, or held hydrogen."}, "notes": ["The crystal is taken as perfectly ordered, and any mixing of its elements on one kind of site, as in a solid solution, would usually lower the conductivity, and greatly if their masses differ widely.", "The conductivity is a mean over directions, for the perfect lattice as it is at 0 K, whether or not that survives to this temperature.", "The force constants were fitted to the forces in 50 randomly displaced supercells, with Born charges found by perturbation theory with PBEsol, on the crystal as relaxed in that.", "The forces are those of the antiferromagnetic state that was calculated, at 0 K. Heat that the spins carry is left out, and so is their scattering of phonons. That scattering would lower the lattice's part, above all where the spins are disordered. In our test at 300 K, MnF₂, MnO and MnTe, and NiO and Fe₂O₃ with a U, came out at 0.7 to 1.4 times their measured conductivities, but Cr₂O₃ at 3.4 times.", "The strongest bonds set the cubic forces' share, which says little of a loosely held atom.", "The carriers' medians are weighted by the heat that each mode carries, and that of the free path needn't be the product of the other two. These medians follow whichever modes still carry the heat, so more scattering can raise them.", "The carriers' speed along a direction is only its part that way, and the figures that name no direction are of the mean.", "Branches are counted from the lowest at each wavevector.", "The phonons' mesh has 195 wavevectors, and a listed mode's share of the heat is that of all its equivalent wavevectors together. The modes nearest Γ also stand for the longer waves that the mesh misses, so their shares, and those of the lowest frequencies, depend on the mesh.", "Tunnelling between branches is in the conductivity, and is left out of the shares of the heat and of the medians.", "An element's sites are numbered in the order in which the structure lists them.", "The heat capacity and the diffusivity too are the vibrations' alone.", "Wavevectors q are in the reciprocal axes of the conventional cell.", "The remaining notes are on the crystal's structure and ground state.", "The gap in r²SCAN+rVV10 is typically 20 to 30% too narrow, by our tests.", "r²SCAN+rVV10 can choose the wrong magnetic order, or give one to a crystal that really has none."], "caution": "The crystal's structure or ground state is in some doubt; see the notes after the results.", "values": {"conductivity_W_per_m_K": 3.2, "conductivity_by_axis_W_per_m_K": {"a": 2.1, "b": 5.0, "c": 2.6}, "isotopically_pure_conductivity_W_per_m_K": 3.3, "conductivity_in_100_nm_grains_W_per_m_K": 2.1, "conductivity_by_axis_within_one_100_nm_grain_W_per_m_K": {"a": 1.4, "b": 3.4, "c": 1.6}, "frequency_below_which_heat_is_carried_in_100_nm_grains_cm-1": {"50%": 57, "90%": 109}, "percent_of_heat_by_the_lowest_three_branches_in_100_nm_grains": 36, "lattice_thermal_diffusivity_mm2_per_s": 2.2, "isochoric_heat_capacity_MJ_per_m3_K": 1.49, "heat_carriers": {"median_free_path_nm": 38, "median_speed_km_per_s": 2.2, "median_lifetime_ps": 17, "percent_of_heat_capacity_that_carries_half_the_heat": 0.92}, "heat_carriers_along_the_best_direction": {"median_speed_km_per_s": 1.8, "median_lifetime_ps": 11, "percent_of_heat_capacity_that_carries_half_the_heat": 0.93}, "heat_carriers_along_the_worst_direction": {"median_speed_km_per_s": 1.5, "median_lifetime_ps": 21, "percent_of_heat_capacity_that_carries_half_the_heat": 0.43}, "frequency_below_which_heat_is_carried_cm-1": {"50%": 43, "90%": 101}, "percent_of_heat_by_frequency_cm-1": {"0 to 40": 45, "40 to 60": 23, "60 to 80": 11, "80 to 100": 11, "100 to 120": 6, "over 120": 4}, "percent_of_heat_by_branch": {"1": 17, "2": 19, "3": 14, "4": 5, "5": 8, "6": 3, "7 to 84": 35}, "modes_that_carry_the_most_heat": [{"branch": 3, "at": "q = (0, 1/13, 0)", "equivalent_wavevectors": 2, "frequency_cm-1": 30, "speed_km_per_s": 4.7, "lifetime_ps": 87, "percent_of_heat": 6.4}, {"branch": 2, "at": "q = (1/5, 1/13, 1/3)", "equivalent_wavevectors": 8, "frequency_cm-1": 27, "speed_km_per_s": 2.3, "lifetime_ps": 50, "percent_of_heat": 3.0}, {"branch": 2, "at": "q = (0, 1/13, 1/3)", "equivalent_wavevectors": 4, "frequency_cm-1": 24, "speed_km_per_s": 2.3, "lifetime_ps": 81, "percent_of_heat": 2.8}, {"branch": 5, "at": "q = (0, 1/13, 1/3)", "equivalent_wavevectors": 4, "frequency_cm-1": 46, "speed_km_per_s": 4.3, "lifetime_ps": 22, "percent_of_heat": 2.8}, {"branch": 3, "at": "q = (1/5, 1/13, 0)", "equivalent_wavevectors": 4, "frequency_cm-1": 37, "speed_km_per_s": 4.3, "lifetime_ps": 26, "percent_of_heat": 2.7}, {"branch": 5, "at": "q = (1/5, 0, 1/3)", "equivalent_wavevectors": 4, "frequency_cm-1": 41, "speed_km_per_s": 3.4, "lifetime_ps": 26, "percent_of_heat": 2.0}, {"branch": 6, "at": "q = (1/5, 1/13, 1/3)", "equivalent_wavevectors": 8, "frequency_cm-1": 50, "speed_km_per_s": 3.0, "lifetime_ps": 15, "percent_of_heat": 1.6}, {"branch": 2, "at": "q = (1/5, 1/13, 0)", "equivalent_wavevectors": 4, "frequency_cm-1": 21, "speed_km_per_s": 2.5, "lifetime_ps": 46, "percent_of_heat": 1.6}], "heat_capacity_weighted_anharmonic_linewidth_percent_of_frequency": 1.8, "cubic_forces_at_classical_thermal_displacements_percent_of_harmonic": 18, "four_phonon_percent_of_heat_carrying_phonons_scattering": 5, "tunnelling_percent_of_conductivity": 5}, "structure": {"cell": {"a": 12.236, "b": 4.077, "c": 14.593}, "sites": [["Ba", "4c", 0.2442, 0.25, 0.1605], ["Gd", "4c", 0.0717, 0.25, 0.3919], ["Gd", "4c", 0.0777, 0.25, 0.8972], ["S", "4c", 0.0798, 0.25, 0.5786], ["S", "4c", 0.2908, 0.25, 0.8318], ["S", "4c", 0.3725, 0.25, 0.5224], ["S", "4c", 0.4804, 0.25, 0.2827]], "relaxed_in": "r²SCAN+rVV10", "starting_structure": "a calculated one from the Materials Project"}, "ground_state": {"method": "r²SCAN+rVV10", "program": "dft", "energy_above_hull_meV_per_atom": 0, "magnetic_order": "antiferromagnetic", "kind_of_order_is_decided_in_this_method": false}, "notes_on_the_results": {"notes": ["The conductivity would be 5% higher without four-phonon scattering, and 1% lower in the relaxation-time approximation.", "Our own correction for the longest sound waves, which phono3py's mesh samples poorly, gives 14% of the conductivity.", "The grains' walls are taken to scatter every phonon. The conductivity in grains includes 0.17 W/(m K) of tunnelling, which was calculated again with the walls' scattering added to the modes' widths. The values by axis within one grain include tunnelling.", "Tunnelling isn't calculated again for the mean values without four-phonon scattering and with one isotope of each element, but is held at 0.17 W/(m K).", "By the fitted force constants, the lowest optical mode at Γ is 40 cm⁻¹, moving the atoms mostly along a, with 62% of its kinetic energy on Gd (41% on Gd1 and 21% on Gd2), 20% on Ba and 18% on S; and the lowest mode of the waves that double the cell, at q = (0, 0, 1/2), is 24 cm⁻¹, moving the atoms mostly along a, with 55% of its kinetic energy on Gd (31% on Gd1 and 25% on Gd2), 24% on Ba and 21% on S. Under 40 cm⁻¹ the fit can be off by tens of cm⁻¹, and can hide a weak instability. A mode can be low because its atoms are heavy, so these shares needn't show which atom is held most loosely.", "A separate calculation of its harmonic spectrum, by frozen waves, found no imaginary mode at its own wavevectors.", "The remaining notes are on the crystal's structure and ground state.", "The magnetic order is undecided, since the lowest states are too close to rank with confidence.", "The gap depends on the order: in r²SCAN+rVV10 and on the same k-points, another state, with a net moment of 3.5 μB per formula unit, has a gap that is 0.06 eV narrower."]}, "run_times": {"this_property": ["Drawing of randomly displaced supercells: 2 s on 4 vCPUs (AMD EPYC).", "r²SCAN+rVV10 single point, 54 runs (spin-polarised): from 41 s (84 atoms, 4 k-points) to 4.0 min (140 atoms, 2×2×2 k-mesh) on 16 vCPUs (AMD EPYC), summing to 85 min.", "PBEsol single point (28 atoms, 12 k-points, spin-polarised): 39 s on 4 vCPUs (AMD EPYC).", "PBEsol single point (28 atoms, 81 k-points, spin-polarised): 38 s on 16 vCPUs (AMD EPYC).", "PBEsol relaxation (28 atoms, 12 k-points, spin-polarised, 6 steps): 34 s on 16 vCPUs (AMD EPYC).", "PBEsol single point with band energies, 2 runs (28 atoms, 81 k-points, spin-polarised): 37 s (bands at 4 k-points) and 74 s (bands at 45 k-points) on 16 vCPUs (AMD EPYC).", "PBEsol DFPT permittivity and Born charges with their ground state (28 atoms, 24 k-points, further k-points of its own for the field's response, spin-polarised): 3.4 min on 16 vCPUs (AMD EPYC).", "phono3py and FourPhonon, phonon Boltzmann transport with three-phonon scattering and randomly sampled four-phonon processes, after a fit of force constants to given forces (28 atoms, 195 three-phonon q-points): 8.5 min on 16 vCPUs (AMD EPYC).", "Together these used 27 vCPU-hours."]}}